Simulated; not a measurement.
{"formula": "InSn2Bi", "space_group": "P4/mmm", "property": "relaxed structure and formation energy", "method": {"name": "r²SCAN+rVV10", "program": "dft"}, "notes": ["A learned potential took the relaxation's first steps, and DFT finished it. No distortion of lower symmetry was looked for, except any that an order of spins or orbitals brings, so the crystal may be unstable against one.", "The values with spin–orbit coupling rest on a further run, with no atom moved. All the others leave it out.", "The hull is built from a list of measured and predicted phases of these elements, in the same method. Most of those were relaxed by a learned potential and then loosely by DFT, which in a few left the potential's cell as it was.", "Without spin–orbit coupling, which lowers free atoms of Tl, Pb, Bi and Po, the cohesive energy is too high.", "The states at the Fermi level are averaged over about 0.1 eV.", "The formation energy is relative to fcc In, grey Sn and rhombohedral Bi.", "Our list of phases has no other structure of this formula, so none was compared."], "structure": {"cell": {"a": 4.039, "c": 6.791}, "sites": [["In", "1a", 0, 0, 0], ["Sn", "2h", 0.5, 0.5, 0.2417], ["Bi", "1b", 0, 0, 0.5]], "relaxed_in": "r²SCAN+rVV10", "before_relaxation": {"source": "a calculated one from the Alexandria database", "space_group": "P4/mmm", "cell": {"a": 4.133, "c": 6.787}, "sites": [["In", "1a", 0, 0, 0], ["Sn", "2h", 0.5, 0.5, 0.2459], ["Bi", "1b", 0, 0, 0.5]]}}, "values": {"formation_energy_eV_per_atom": 0.142, "energy_above_hull_meV_per_atom": 161, "cohesive_energy_eV_per_atom": 2.89, "band_gap_eV": 0.0, "states_at_fermi_level_per_eV_per_atom": 0.53, "unenhanced_sommerfeld_coefficient_mJ_per_K2_per_mol_of_atoms": 1.26, "density_g_per_cm3": 8.41, "volume_Å3_per_atom": 27.69, "magnetic_order": "none", "formation_energy_with_spin_orbit_eV_per_atom": 0.144, "band_gap_with_spin_orbit_eV": 0.0, "states_at_fermi_level_with_spin_orbit_per_eV_per_atom": 0.51, "dimensions_of_bonding": 3, "is_polar": false, "nearest_neighbours_Å": {"Sn–Sn": 3.28, "In–Sn": 3.29, "Sn–Bi": 3.35}, "neighbours": {"In": "8 Sn at 3.29 Å and 2 Bi at 3.40 Å", "Sn": "2 Sn at 3.28 and 3.51 Å, 4 In at 3.29 Å and 4 Bi at 3.35 Å", "Bi": "8 Sn at 3.35 Å and 2 In at 3.40 Å"}, "lowest_mixture_of_other_formulas": [{"formula": "InBi", "space_group": "F-43m", "share_of_atoms": 0.5, "formation_energy_eV_per_atom": -0.04, "structure_is_from": "the Materials Project"}, {"formula": "Sn", "share_of_atoms": 0.5}], "energy_above_that_mixture_meV_per_atom": 161}, "notes_on_the_results": {"notes": ["The InBi in the mixture lies 13 meV per atom below a measured form, which is in space group P4/nmm (COD 9008957).", "No lower state came from starting with parallel or opposed spins."], "on_the_method": {"known_error": "On compounds with a large volume per atom in our tests, it missed measured formation enthalpies by 0.06 eV per atom and volumes by 1.7% on average. Its competing phases and elements may have used any of our builds. Put on one zero, their energies agreed within 0.13 meV per atom in nine of ten, but about one magnetic run in fifty ended in another state."}}, "run_times": {"relaxation_and_ground_state": ["The learned potential PET-MAD, first guess at the structure, which DFT may not use (4 atoms): 11 s on 4 vCPUs (Intel Xeon).", "r²SCAN+rVV10 single point, 9 runs: from 6 s (4 atoms, 288 k-points, light settings) to 13 s (8 atoms, 144 k-points, spin-polarised, light settings) on 4 vCPUs (AMD EPYC), summing to 85 s.", "r²SCAN+rVV10 relaxation (4 atoms, 384 k-points, 7 steps): 14 s on 4 vCPUs (AMD EPYC).", "r²SCAN+rVV10 relaxation (4 atoms, 1,960 k-points, 6 steps): 13 s on 16 vCPUs (AMD EPYC).", "r²SCAN+rVV10 single point with band energies (4 atoms, 384 k-points, bands at 193 k-points): 11 s on 4 vCPUs (AMD EPYC).", "r²SCAN+rVV10 single point with density of states (4 atoms, 1,372 k-points): 19 s on 4 vCPUs (AMD EPYC).", "r²SCAN+rVV10+SOC single point with density of states (4 atoms, 1,372 k-points): 15 s on 16 vCPUs (AMD EPYC).", "Together these used 17 vCPU-minutes."]}}